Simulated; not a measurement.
{"formula": "WNi8Pt3", "space_group": "Pm", "property": "electric field gradients and quadrupole couplings", "method": {"name": "r²SCAN", "program": "our DFT code", "known_error": "These runs use our DFT code's usual PAW data, as the ground state did."}, "notes": ["The gradients are for atoms at rest. Vzz is the tensor's principal value of largest size. A coupling is the size of eQVzz/h, for the isotope's tabulated quadrupole moment Q (Stone, IAEA, INDC(NDS)-0833, 2021). A site's number counts its element's sites in the structure's order.", "Spin–orbit coupling is left out, which can move the gradients at and beside W and Pt. In our tests it moved some heavy elements' by next to nothing, and Bi's in Bi₂Se₃ by over half.", "The gradients are those of the magnetic state, whose order, uneven filling of the orbitals or slight distortion can give a site a gradient or an asymmetry that the structure's symmetry forbids. Where it makes a site's atoms differ, the largest is given. An NQR line leaves out the hyperfine field of that order, which would split it.", "The remaining notes are on the crystal's structure and ground state.", "r²SCAN can give a metal moments that are too large, or that the real one lacks, and can choose the wrong order."], "caution": "Some of these results are doubtful; see the notes after them.", "structure": {"cell": {"a": 5.183, "b": 2.653, "c": 10.8, "beta": 91.06}, "sites": [["W", "1a", 0, 0, 0], ["Ni", "1a", 0.0138, 0, 0.6498], ["Ni", "1a", 0.0171, 0, 0.3366], ["Ni", "1a", 0.4932, 0, 0.3407], ["Ni", "1a", 0.5008, 0, 0.0007], ["Ni", "1b", 0.2494, 0.5, 0.488], ["Ni", "1b", 0.2567, 0.5, 0.1694], ["Ni", "1b", 0.748, 0.5, 0.8318], ["Ni", "1b", 0.7729, 0.5, 0.4842], ["Pt", "1a", 0.5253, 0, 0.645], ["Pt", "1b", 0.2522, 0.5, 0.8269], ["Pt", "1b", 0.7465, 0.5, 0.1747]], "relaxed_in": "r²SCAN", "starting_structure": "a calculated one from the Alexandria database"}, "values": {"sites": {"W": {"Vzz_1e21_V_per_m2": 14.7, "asymmetry": 0.33}, "Ni1": {"Vzz_1e21_V_per_m2": -3.09, "asymmetry": 0.53, "isotope": "61Ni", "quadrupole_coupling_size_MHz": 12.1, "highest_NQR_line_MHz": 6.32}, "Ni2": {"Vzz_1e21_V_per_m2": -1.39, "asymmetry": 0.83, "isotope": "61Ni", "quadrupole_coupling_size_MHz": 5.46, "highest_NQR_line_MHz": 3.03}, "Ni3": {"Vzz_1e21_V_per_m2": -2.89, "asymmetry": 0.09, "isotope": "61Ni", "quadrupole_coupling_size_MHz": 11.3, "highest_NQR_line_MHz": 5.67}, "Ni4": {"Vzz_1e21_V_per_m2": -1.14, "asymmetry": 0.04, "isotope": "61Ni", "quadrupole_coupling_size_MHz": 4.47, "highest_NQR_line_MHz": 2.23}, "Ni5": {"Vzz_1e21_V_per_m2": 1.82, "asymmetry": 0.23, "isotope": "61Ni", "quadrupole_coupling_size_MHz": 7.13, "highest_NQR_line_MHz": 3.6}, "Ni6": {"Vzz_1e21_V_per_m2": 2.12, "asymmetry": 0.95, "isotope": "61Ni", "quadrupole_coupling_size_MHz": 8.32, "highest_NQR_line_MHz": 4.75}, "Ni7": {"Vzz_1e21_V_per_m2": -0.88, "asymmetry": 0.68, "isotope": "61Ni", "quadrupole_coupling_size_MHz": 3.45, "highest_NQR_line_MHz": 1.86}, "Ni8": {"Vzz_1e21_V_per_m2": 1.44, "asymmetry": 0.23, "isotope": "61Ni", "quadrupole_coupling_size_MHz": 5.64, "highest_NQR_line_MHz": 2.84}, "Pt1": {"Vzz_1e21_V_per_m2": -8.21, "asymmetry": 0.57, "Vzz_axis": "along b (towards a neighbouring Pt)"}, "Pt2": {"Vzz_1e21_V_per_m2": -5.34, "asymmetry": 0.96, "Vzz_axis": "along b (towards a neighbouring Pt)"}, "Pt3": {"Vzz_1e21_V_per_m2": -7.75, "asymmetry": 0.56, "Vzz_axis": "along b (towards a neighbouring Pt)"}}}, "ground_state": {"method": "r²SCAN", "program": "our DFT code", "energy_above_hull_meV_per_atom": 85, "magnetic_order": "ferromagnetic", "kind_of_order_is_decided_in_this_method": false}, "notes_on_the_results": {"notes": ["By Löwdin's projections in our DFT code, Pt1's d orbitals hold 9.06 electrons, and dxy + dx²−y² − (dxz + dyz)/2 − dz² is +0.08, with z along the axis of Vzz; Pt2's d orbitals hold 8.94 electrons, and dxy + dx²−y² − (dxz + dyz)/2 − dz² is +0.02, with z along the axis of Vzz; Pt3's d orbitals hold 8.95 electrons, and dxy + dx²−y² − (dxz + dyz)/2 − dz² is +0.02, with z along the axis of Vzz. These counts move charge from anions to cations, so they compare only between sites with like neighbours, and to about 0.03 electron. A positive imbalance makes Vzz more positive, but uneven p orbitals, which aren't counted, often outweigh it.", "The gradient at Pt1, Pt2 and Pt3 is what is left of large parts that cancel.", "The gradient at Ni1, Ni2, Ni3, Ni4, Ni5, Ni6, Ni7 and Ni8 is less sure than the known error says. In our repeats of gradients over 0.3 × 10²¹ V/m² that passed our other checks, our DFT code's and VASP's sizes differed by over a quarter at 17 of 48 sites of Ni, against 4% of the sites of most other elements.", "At W, Ni1, Ni2, Ni3, Ni4, Ni5, Ni6, Ni7 and Ni8, a coarser mesh of k-points may change the gradient by up to a quarter, or by 0.04 × 10²¹ V/m² where it is small.", "We haven't compared a gradient at W, Pt1, Pt2 and Pt3 with measurement, so the known error doesn't cover it.", "Where the asymmetry is near 1, Vzz's sign and axis say little.", "The remaining notes are on the crystal's structure and ground state.", "The magnetic order is undecided, since the lowest states are too close to rank with confidence."]}, "run_times": {"this_property": ["Our DFT code, r²SCAN single point with electric field gradients (12 atoms, 1,224 k-points, spin-polarised): 2.8 min on 16 vCPUs (Intel Xeon).", "Our DFT code, r²SCAN single point with electric field gradients on a coarser k-mesh as a check (12 atoms, 588 k-points, spin-polarised): 1.9 min on 16 vCPUs (Intel Xeon).", "Our DFT code, r²SCAN single point (12 atoms, 640 k-points, spin-polarised): 6.4 min on 16 vCPUs (Intel Xeon).", "Together these used 3.0 vCPU-hours."]}}